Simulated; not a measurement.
{"formula": "Cs3RbTe2", "space_group": "P-4m2", "property": "relaxed structure and formation energy", "method": {"name": "r²SCAN+rVV10", "program": "dft"}, "notes": ["A learned potential took the relaxation's first steps, and DFT finished it. No distortion of lower symmetry was looked for, except any that an order of spins or orbitals brings, so the crystal may be unstable against one.", "The values with spin–orbit coupling rest on a further run, with no atom moved. All the others leave it out.", "The hull is built from a list of measured and predicted phases of these elements, in the same method. Most of those were relaxed by a learned potential and then loosely by DFT, which in a few left the potential's cell as it was.", "A label such as Cs1 counts that element's sites, in the structure's order.", "The formation energy is relative to bcc Cs, bcc Rb and trigonal Te.", "Our list of phases has no other structure of this formula, so none was compared.", "The gap in r²SCAN+rVV10 is typically 20 to 30% too narrow, by our tests.", "With spin–orbit coupling a gap in r²SCAN+rVV10 is usually too narrow, so it needn't be nearer the real one than the gap without."], "values": {"formation_energy_eV_per_atom": -1.219, "energy_above_hull_meV_per_atom": 34, "cohesive_energy_eV_per_atom": 2.58, "band_gap_eV": 2.02, "gap_is_direct": false, "least_direct_gap_eV": 2.1, "density_g_per_cm3": 3.64, "volume_Å3_per_atom": 56.29, "magnetic_order": "none", "formation_energy_with_spin_orbit_eV_per_atom": -1.216, "band_gap_with_spin_orbit_eV": 1.9, "least_direct_gap_with_spin_orbit_eV": 1.93, "dimensions_of_bonding": 3, "is_polar": false, "nearest_neighbours_Å": {"Cs–Te": 3.77, "Rb–Te": 3.77}, "neighbours": {"Cs1": "4 Te at 3.83 Å [CsTe₄ tetrahedron]", "Cs2": "4 Te at 3.83 Å [CsTe₄ tetrahedron]", "Cs3": "4 Te at 3.77 Å [CsTe₄ tetrahedron]", "Rb": "4 Te at 3.77 Å [RbTe₄ tetrahedron]", "Te": "6 Cs (2 at 3.77 and 4 at 3.83 Å) and 2 Rb at 3.77 Å [TeCs₆Rb₂ cube]"}, "lowest_mixture_of_other_formulas": [{"formula": "Cs2Te", "space_group": "Pnma", "share_of_atoms": 0.5, "formation_energy_eV_per_atom": -1.257, "structure_is_from": "the Materials Project"}, {"formula": "CsRbTe", "space_group": "Pnma", "share_of_atoms": 0.5, "formation_energy_eV_per_atom": -1.248, "structure_is_from": "Alexandria"}], "energy_above_that_mixture_meV_per_atom": 34}, "structure": {"cell": {"a": 6.205, "c": 8.771}, "sites": [["Cs", "1a", 0, 0, 0], ["Cs", "1b", 0.5, 0.5, 0], ["Cs", "1c", 0.5, 0.5, 0.5], ["Rb", "1d", 0, 0, 0.5], ["Te", "2g", 0, 0.5, 0.2564]], "relaxed_in": "r²SCAN+rVV10", "before_relaxation": {"source": "a calculated one from the Open Quantum Materials Database", "space_group": "P-4m2", "cell": {"a": 6.296, "c": 8.904}, "sites": [["Cs", "1a", 0, 0, 0], ["Cs", "1b", 0.5, 0.5, 0], ["Cs", "1c", 0.5, 0.5, 0.5], ["Rb", "1d", 0, 0, 0.5], ["Te", "2g", 0, 0.5, 0.2565]]}}, "notes_on_the_results": {"notes": ["The relaxed crystal is itself among the listed phases, one from OQMD.", "No moments survive from a start with parallel spins.", "The band gap is indirect, from M to Γ. The least direct gap lies at Γ."], "on_the_method": {"known_error": "On compounds with a large volume per atom in our tests, it missed measured formation enthalpies by 0.06 eV per atom and volumes by 1.7% on average. Its competing phases and elements may have used any of our builds. Put on one zero, their energies agreed within 0.13 meV per atom in nine of ten, but about one magnetic run in fifty ended in another state."}}, "run_times": {"relaxation_and_ground_state": ["The learned potential PET-MAD, first guess at the structure, which DFT may not use (6 atoms): 12 s on 4 vCPUs (AMD EPYC).", "r²SCAN+rVV10 single point, 2 runs (6 atoms, 36 k-points): 12 s and 21 s (spin-polarised) on 4 vCPUs (Intel Xeon).", "r²SCAN+rVV10 relaxation, 2 runs (6 atoms): 25 s (108 k-points, 2 steps) and 26 s (36 k-points, 6 steps) on 4 vCPUs (Intel Xeon).", "r²SCAN+rVV10 single point with band energies, 3 runs (6 atoms, 36 k-points): from 15 s (bands at 7 k-points) to 24 s (bands at 42 k-points) on 4 vCPUs (Intel Xeon), summing to 59 s.", "r²SCAN+rVV10+SOC single point with band energies, 2 runs (6 atoms, 36 k-points): 5 s (with a search for the band edges over many further k-points) and 9 s (bands at 10 k-points) on 16 vCPUs (AMD EPYC).", "Together these used 14 vCPU-minutes."]}}